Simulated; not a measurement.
{"formula": "Mg3GaSn2", "space_group": "C2/c", "property": "Mössbauer parameters", "of": {"nucleus": "119Sn"}, "method": {"name": "r²SCAN", "program": "dft", "known_error": "In our tests its isomer shifts missed 27 measured ones by 0.12 mm/s on average, and its splittings were typically a quarter off, and too large for tin(II)."}, "notes": ["The parameters are for atoms at rest. Velocities are for the γ ray of 23.87 keV. The splitting has the sign of eQVzz, for the excited level's tabulated quadrupole moment Q of −132 mb (Stone, IAEA, INDC(NDS)-0833, 2021).", "The isomer shift is against CaSnO₃ or SnO₂, from the density at the nucleus by a straight line that is fitted to the measured shifts of 27 sites. How well it ranks similar crystals hasn't been tested.", "Spin–orbit coupling is left out, which can move the gradients at and beside Sn. In our tests it moved some heavy elements' by next to nothing, and Bi's in Bi₂Se₃ by over half.", "The remaining notes are on the crystal's structure and ground state.", "r²SCAN puts grey tin, the reference for Sn, about 0.1 eV per atom too far below white tin, the metal (against the real difference in Mehl et al., arXiv:2010.07168). So a metal's formation energy can be about 0.1 eV too high for each Sn atom, as our fit to measured intermetallics also finds, with a wide scatter. That changes its energy above the hull only where elemental Sn is a competing phase."], "values": {"sites": {"Sn": {"isomer_shift_mm_per_s": 2.38, "quadrupole_splitting_mm_per_s": -1.11, "Vzz_1e21_V_per_m2": 13.2, "asymmetry": 0.28, "Vzz_axis": "at 87° to its shortest bond (to Mg)"}}}, "structure": {"cell": {"a": 15.316, "b": 6.082, "c": 5.711, "beta": 96.64}, "sites": [["Mg", "4e", 0, 0.1295, 0.25], ["Mg", "8f", 0.1629, 0.3766, 0.0868], ["Ga", "4e", 0, 0.6103, 0.25], ["Sn", "8f", 0.1606, 0.1307, 0.6083]], "relaxed_in": "r²SCAN", "starting_structure": "a calculated one from the Alexandria database"}, "ground_state": {"method": "r²SCAN", "program": "dft", "energy_above_hull_meV_per_atom": 137, "magnetic_order": "none"}, "notes_on_the_results": {"notes": ["By Löwdin's projections, Sn's valence shell holds 1.72 s and 3.35 p electrons, of which the p orbital along the axis of Vzz holds 0.94 electrons, and the two across it 1.20 each on average. These counts move charge from anions to cations, so they compare only between sites with like neighbours, and to about 0.03 electron. In our tests such counts followed large changes of a gradient, but not always those of about 10%. In a few test crystals an s electron was worth about +3.6 mm/s of shift, and a p electron −0.4."]}, "run_times": {"this_property": ["r²SCAN single point with electric field gradients, 2 runs (12 atoms): 14 s (720 k-points) and 23 s (405 k-points) on 16 vCPUs.", "r²SCAN single point (12 atoms, 405 k-points): 40 s on 16 vCPUs (Intel Xeon).", "Together these used 21 vCPU-minutes."]}}